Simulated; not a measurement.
{"formula": "Sc2PdCu", "space_group": "Fm-3m", "property": "orbital make-up of the electronic states", "method": {"name": "r²SCAN, with Löwdin's projections of the states", "program": "our DFT code", "known_error": "In our tests on 61 crystals, our DFT code and VASP agreed within 0.05 eV on a centre and 1 point on a share nine times in ten, but another choice of orbitals often changes a share by 10 to 60% of itself, and typically moves a centre by 0.1 eV, or by 0.3 for an early metal's d and 0.7 for a metal's p."}, "notes": ["Our DFT code projects the states on free atoms' orbitals, made orthogonal by Löwdin's method, and our own script averages over energy, so counts and shares are approximate.", "A shell's centre is the mean energy of the middle 80% of its filled states, over all its element's atoms, and its marks are the means around their 10% and 90% points. Its count includes its share of the bonds, so a formally empty shell has one too.", "Energies are from the Fermi level, and states are counted down to −12 eV, or −17 for Sc 3d. A shell may have gaps between its marks, so its centre is a mean and needn't be a level. Weight in a distant band can pull a mark far out, and the centre too.", "Densities of states are of both spins, and are converged to about 5%, except beside narrow peaks and in dips. Those at the Fermi level are averaged over about 0.1 eV, so beside a steep edge they take in its tail.", "The rest of the states lies in shells that aren't named, such as most elements' outer s, or in no orbital, as between the atoms. Most metals' empty p shells aren't projected on, so their neighbours' counts and shares take in part of that weight.", "The d shell of Sc is wide enough to take in part of the neighbours' states, so its weight in the filled states and at the Fermi level can be too high."], "structure": {"cell": {"a": 6.538}, "sites": [["Sc", "8c", 0.25, 0.25, 0.25], ["Pd", "4a", 0, 0, 0], ["Cu", "4b", 0.5, 0.5, 0.5]], "relaxed_in": "r²SCAN", "starting_structure": "a calculated one from the Alexandria database"}, "values": {"filled_shells": {"Sc 3d": {"electrons_per_atom": 1.8, "centre_eV": -2.14, "lower_mark_eV": -4.4, "upper_mark_eV": -0.2}, "Pd 4d": {"electrons_per_atom": 9.3, "centre_eV": -3.77, "lower_mark_eV": -4.4, "upper_mark_eV": -2.7}, "Cu 3d": {"electrons_per_atom": 9.7, "centre_eV": -3.28, "lower_mark_eV": -4.0, "upper_mark_eV": -2.7}}, "states_at_the_fermi_level_per_eV_per_atom": 0.68, "mean_states_per_eV_per_atom_in_ranges_from_the_fermi_level": {"−1.5 to 0 eV": 0.51, "−0.3 to 0 eV": 0.65, "0 to 0.3 eV": 0.65, "0 to 1.5 eV": 1.01}, "shares_at_the_fermi_level_percent": {"Sc 3d": 57, "Pd 4d": 7, "Cu 3d": 4, "the rest": 32}, "states_at_the_fermi_level_per_eV_per_atom_of_its_element": {"Sc 3d": 0.78, "Pd 4d": 0.19, "Cu 3d": 0.12}}, "ground_state": {"method": "r²SCAN", "program": "our DFT code", "energy_above_hull_meV_per_atom": 4, "magnetic_order": "none"}, "notes_on_the_results": {"notes": ["Within 1.5 eV of the Fermi level the density of states, per eV and atom and averaged over about 0.1 eV, is highest (2.11) at +0.95 eV. It stays above half of that from +0.63 to +1.08 eV. Within 1.5 eV of the Fermi level it is lowest (0.32) at −1.25 eV."]}, "run_times": {"this_property": ["Our DFT code, r²SCAN single point with density of states (4 atoms, 10×10×10 k-mesh, 17×17×17 k-mesh for the density of states): 15 s on 4 vCPUs (AMD EPYC)."]}}